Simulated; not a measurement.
{"formula": "Ag2FeO4", "space_group": "Fddd", "property": "electric field gradients and quadrupole couplings", "method": {"name": "r²SCAN+U (U = 2.5 eV on Fe)", "program": "dft", "known_error": "In our tests on 74 crystals, none a known magnet or with a U, 83 quadrupole couplings lay typically 10% from the measured ones, but small ones can be far off, and in four salts with nearly degenerate d orbitals Fe's Mössbauer splittings were mostly 1.6 to 3 times too large."}, "notes": ["The gradients are for atoms at rest. Vzz is the tensor's principal value of largest size. A coupling is the size of eQVzz/h, for the isotope's tabulated quadrupole moment Q (Stone, IAEA, INDC(NDS)-0833, 2021).", "The gradients are those of the magnetic state, whose order, uneven filling of the orbitals or slight distortion can give a site a gradient or an asymmetry that the structure's symmetry forbids. Where it makes a site's atoms differ, the largest is given. An NQR line leaves out the hyperfine field of that order, which would split it.", "The remaining notes are on the crystal's structure and ground state.", "r²SCAN+U can choose the wrong magnetic order, or give one to a crystal that really has none."], "caution": "Some of these results are doubtful; see the notes after them.", "structure": {"origin_choice": 2, "cell": {"a": 6.029, "b": 10.735, "c": 11.449}, "sites": [["Ag", "16f", 0.125, 0.4853, 0.125], ["Fe", "8a", 0.125, 0.125, 0.125], ["O", "32h", 0.0547, 0.2591, 0.4504]], "relaxed_in": "r²SCAN+U (U = 2.5 eV on Fe)", "starting_structure": "a calculated one from the Open Quantum Materials Database"}, "values": {"sites": {"Ag": {"Vzz_1e21_V_per_m2": 7.41, "asymmetry": 0.17}, "Fe": {"Vzz_1e21_V_per_m2": 7.62, "asymmetry": 0.61}, "O": {"Vzz_1e21_V_per_m2": -9.95, "asymmetry": 0.55, "Vzz_axis": "at 66° to its shortest bond (to Fe)", "isotope": "17O", "quadrupole_coupling_size_MHz": 6.16, "highest_NQR_line_MHz": 1.76}}}, "ground_state": {"method": "r²SCAN+U", "program": "dft", "energy_above_hull_meV_per_atom": 156, "magnetic_order": "ferromagnetic"}, "notes_on_the_results": {"notes": ["By Löwdin's projections, O's p orbital along the axis of Vzz holds 1.84 electrons, and the two across it 1.59 each on average. These counts move charge from anions to cations, so they compare only between sites with like neighbours, and to about 0.03 electron. In our tests such counts followed large changes of a gradient, but not always those of about 10%.", "At Ag and Fe, a coarser mesh of k-points may change the gradient by up to a quarter, or by 0.04 × 10²¹ V/m² where it is small.", "The remaining notes are on the crystal's structure and ground state.", "The electrons with a U may settle in several states, and this is the lowest that a search found in this cell.", "The crystal comes out as a metal with its U, which suits insulators: a U favours moments, and an order of charges or orbitals that would open a gap can be missed."]}, "run_times": {"this_property": ["r²SCAN+U single point with electric field gradients, 2 runs (14 atoms, spin-polarised): 34 s (8×8×8 k-mesh) and 63 s (1,215 k-points) on 16 vCPUs (AMD EPYC).", "r²SCAN+U single point (14 atoms, 8×8×8 k-mesh, spin-polarised): 46 s on 16 vCPUs (AMD EPYC).", "Together these used 38 vCPU-minutes."]}}